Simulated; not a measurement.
{"formula": "Ca2GaSbO6", "space_group": "P2_1/c", "property": "Mössbauer parameters", "of": {"nucleus": "121Sb"}, "method": {"name": "r²SCAN", "program": "dft", "known_error": "In our tests its isomer shifts missed 16 measured ones by 0.5 mm/s on average, and its quadrupole couplings missed 83 measured ones of various elements, three of them Sb's, by 10% in the median."}, "notes": ["The parameters are for atoms at rest. Velocities are for the γ ray of 37.13 keV. The coupling is eQVzz, for the ground level's tabulated quadrupole moment Q of −543 mb (Stone, IAEA, INDC(NDS)-0833, 2021).", "The isomer shift is against InSb, from the density at the nucleus by a straight line that is fitted to the measured shifts of 16 sites. In our tests that line put InSb itself at +0.47 mm/s, and not at zero. How well it ranks similar crystals hasn't been tested.", "Spin–orbit coupling is left out, which can move the gradients at and beside Sb. In our tests it moved some heavy elements' by next to nothing, and Bi's in Bi₂Se₃ by over half.", "Where the asymmetry is near 1, the signs and Vzz's axis say little.", "The remaining notes are on the crystal's structure and ground state.", "The gap in r²SCAN is typically 20 to 30% too narrow, by our tests."], "structure": {"cell": {"a": 5.403, "b": 5.51, "c": 9.382, "beta": 124.98}, "sites": [["Ca", "4e", 0.2378, 0.0476, 0.7492], ["Ga", "2a", 0, 0, 0], ["Sb", "2d", 0.5, 0, 0.5], ["O", "4e", 0.1601, 0.2058, 0.4551], ["O", "4e", 0.2505, 0.7072, 0.454], ["O", "4e", 0.3372, 0.0256, 0.25]], "relaxed_in": "r²SCAN", "starting_structure": "a calculated one from the Alexandria database"}, "values": {"sites": {"Sb": {"isomer_shift_mm_per_s": 8.33, "quadrupole_coupling_mm_per_s": 0.54, "Vzz_1e21_V_per_m2": -1.24, "asymmetry": 0.86, "Vzz_axis": "at 42° to its shortest bond (to O)"}}}, "ground_state": {"method": "r²SCAN", "program": "dft", "energy_above_hull_meV_per_atom": 0, "magnetic_order": "none"}, "notes_on_the_results": {"notes": ["By Löwdin's projections, Sb's valence shell holds 0.94 s and 1.80 p electrons, of which the p orbital along the axis of Vzz holds 0.61 electrons, and the two across it 0.60 each on average. These counts move charge from anions to cations, so they compare only between sites with like neighbours, and to about 0.03 electron. In our tests an imbalance of under 0.2 electron followed the gradient poorly. In a few test crystals an s electron was worth about −19 mm/s of shift, and a p electron +1."]}, "run_times": {"this_property": ["r²SCAN single point with electric field gradients (20 atoms, 200 k-points): 10 s on 16 vCPUs (AMD EPYC).", "r²SCAN single point (20 atoms, 200 k-points): 12 s on 16 vCPUs (AMD EPYC).", "Together these used 5.9 vCPU-minutes."]}}